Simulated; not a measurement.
{"material": "amorphous Ga₈₅Si₁₅ oxide", "nominal_atomic_percent": {"Ga": 33.01, "O": 61.17, "Si": 5.83}, "how_its_cells_were_made": "The learned potential PET-MAD-S 1.6 cooled 6 melts of about 103 atoms (starting temperature 2900 to 3100 K) at 64 to 69 K/ps, with its pressure corrected to DFT's, to 45% of their starting temperature, and then to 300 K in a few ps. VASP, in r²SCAN+rVV10 without spin, then relaxed each glass's atoms and volume at 0 K. Springs kept the hot anions from pairing. So fast a quench leaves more disorder than a real glass has, and the composition may really crystallise or unmix.", "cell": "Number 3 of 6. One cell's values scatter about the glass's.", "atoms_in_the_cell": {"Ga": 34, "O": 63, "Si": 6}, "structure": {"method": "A learned potential's quench, last relaxed in r²SCAN+rVV10 by our DFT code.", "cubic_cell_side_angstrom": 10.968, "positions_angstrom": {"Ga": [[5.7, 6.88, 7.31], [0.74, 6.89, 3.51], [0.42, 2.33, 0.36], [9.71, 0.16, 1.47], [6.02, 10.77, 4.24], [2.22, 7.21, 0.73], [6.1, 4.02, 7.29], [6.72, 6.05, 4.67], [10.59, 7.76, 6.35], [10.59, 10.88, 9.46], [3.83, 1.8, 8.53], [8.75, 5.96, 0.17], [6.77, 0.57, 10.68], [2.98, 8.26, 6.79], [5.89, 4.95, 10.29], [3.9, 5.48, 5.0], [7.3, 8.95, 0.74], [4.72, 6.1, 1.97], [4.44, 9.19, 1.92], [3.81, 2.2, 5.74], [5.04, 9.65, 8.9], [7.41, 8.89, 6.33], [6.39, 1.08, 7.07], [10.95, 9.81, 3.59], [10.32, 2.23, 3.42], [8.85, 2.65, 8.72], [2.88, 2.54, 3.05], [1.54, 0.16, 6.75], [8.43, 3.22, 0.61], [1.37, 8.85, 9.01], [10.56, 8.2, 0.36], [0.34, 4.81, 9.86], [1.18, 4.35, 4.6], [9.5, 10.83, 6.74]], "O": [[5.72, 4.78, 5.68], [2.57, 1.59, 1.5], [6.89, 3.15, 1.62], [9.66, 0.95, 8.27], [0.12, 0.55, 0.11], [9.04, 3.4, 3.9], [10.01, 0.43, 3.38], [4.36, 3.85, 10.31], [6.23, 9.79, 10.29], [7.23, 2.62, 7.59], [6.14, 8.72, 2.04], [3.08, 1.27, 10.03], [1.22, 8.03, 7.32], [7.68, 10.88, 6.6], [1.19, 10.62, 8.46], [10.16, 3.27, 10.19], [5.9, 5.45, 8.46], [10.32, 6.02, 6.34], [3.13, 3.74, 4.87], [5.25, 1.29, 0.78], [3.4, 8.9, 8.5], [2.76, 1.14, 4.45], [10.43, 6.29, 10.42], [4.05, 6.85, 6.39], [10.32, 9.1, 9.62], [3.67, 10.2, 0.63], [10.71, 5.35, 3.67], [8.61, 7.73, 0.5], [9.34, 4.09, 7.75], [0.91, 4.81, 8.18], [0.05, 10.97, 5.75], [9.19, 4.77, 1.57], [1.6, 3.71, 10.94], [1.78, 9.9, 3.29], [5.8, 6.25, 0.55], [10.32, 9.41, 1.84], [3.55, 7.58, 1.91], [7.83, 1.97, 10.19], [6.68, 9.22, 4.74], [4.32, 10.15, 3.55], [2.65, 5.92, 10.48], [1.48, 8.53, 10.76], [8.09, 5.94, 3.59], [0.68, 7.07, 1.73], [4.7, 2.58, 3.08], [2.1, 6.02, 4.47], [5.32, 1.04, 5.57], [1.06, 3.01, 3.26], [5.3, 0.53, 8.51], [9.86, 2.17, 1.54], [5.1, 6.19, 3.74], [8.1, 10.67, 0.72], [7.16, 6.98, 6.19], [10.93, 8.21, 4.54], [6.05, 8.65, 7.72], [6.72, 0.86, 2.97], [4.56, 3.01, 7.37], [7.74, 4.63, 10.36], [2.68, 1.5, 7.09], [2.78, 9.88, 5.79], [0.3, 3.58, 5.96], [3.42, 4.69, 1.73], [9.27, 8.95, 6.77]], "Si": [[10.69, 4.63, 7.07], [2.89, 10.49, 4.24], [9.21, 4.86, 3.22], [3.08, 4.48, 0.14], [3.6, 0.82, 0.51], [5.92, 2.04, 2.22]]}}, "density": {"method": "The volume that VASP's r²SCAN+rVV10 gave after the learned potential's quench.", "known_error": "It was 4% from the measured density (root mean square) in 45 oxide glasses and dense films.", "g_per_cm3": 4.46}, "thermal_conductivity": {"method": "Calculated by the harmonic theory of Allen and Feldman, in r²SCAN+rVV10 without spin, by our plane-wave PAW DFT code. That relaxed the cell's atoms again at its volume, to 0.003 eV/Å, and found its force constants by perturbation theory, at 500 eV and Γ. They were interpolated to 4×4×4 wavevectors, with the long-ranged forces of the Born charges. A mode's diffusivity sums its couplings to the others by the heat flux, and we gave that sum's delta function a Gaussian's standard deviation of 1.1 meV, which is four spacings of the lower half of the modes. The modes have Bose–Einstein statistics, and the structure is frozen at every temperature. Anharmonicity, the long free paths of sound waves, any electrons' heat and a film's interfaces are left out.", "known_error": "It usually reads low, and it failed its check on films. For about 55 bulk oxide glasses at room temperature, it gave a median 0.8 of the measured value, and 0.65 to 1.1 for eight in ten. About a quarter of those were measured as diffusivities, which we multiplied by our own heat capacities. For 19 oxide and nitride films the median was 0.8 too, but that range was 0.5 to 1.6, and it predicted the changes between one laboratory's films no better than assuming none. In–Zn and In–Ga–Zn oxides read 0.45 to 0.75, and no oxide of Hf or Zr could be checked. Other temperatures are nearly unchecked, and the cold values can be much lower still, as Si₃N₄'s was at 100 K.", "at_300_k_w_per_m_k": 0.743, "along_x_y_and_z_at_300_k_w_per_m_k": [0.734, 0.773, 0.722], "by_temperature_w_per_m_k": {"100 K": 0.434, "150 K": 0.563, "200 K": 0.646, "250 K": 0.702, "300 K": 0.743, "400 K": 0.793, "500 K": 0.822, "600 K": 0.84}}, "dielectric_response": {"method": "Perturbation theory in r²SCAN+rVV10 by our DFT code, on a shifted 2×2×2 mesh, with the ions' part from the harmonic modes at Γ. One soft mode can dominate that part in a cell.", "known_error": "These weren't themselves checked against measurements. In 356 oxide cells both constants were a median 2% above those of a method in VASP, whose static constant erred by about 25% against measured oxides. That one was 1.6 to 1.8 times too high for five of nine films with much La or Zr, and only 0.4 to 0.6 of the four highest measured constants, those of Nb₂O₅, SrTa₂O₆, LaLuO₃ and a bismuth borate.", "electronic_dielectric_constant": 3.15, "static_dielectric_constant": 10.3, "mean_born_charges_e": {"Ga": 2.87, "O": -1.85, "Si": 3.18}}, "run_times": ["r²SCAN+rVV10 relaxation, perturbation theory with a field and Allen–Feldman sums in our DFT code (103 atoms): 643 s on 16 vCPUs (AMD EPYC)."]}